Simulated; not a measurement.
{"formula": "Cs3KAs2O5", "space_group": "Cm", "property": "refractive index and optical absorption", "method": {"name": "r²SCAN by independent particles, moved to HSE06's gap, without excitons, local fields, phonons or spin–orbit coupling", "program": "dft", "known_error": "In our tests on 54 crystals with direct gaps over 1.2 eV, it missed the refractive index measured below the gap by 3% on average, while Abbe numbers were about a quarter too high, and absorption near the edge was often only half the measured."}, "notes": ["Local fields, which are strong in a molecule or a molecular ion, would lower the index most along its bonds, and can halve the birefringence.", "The onsets share the error of HSE06's gap. In our tests on 150 semiconductors to which it gave 1 to 4 eV, HSE06 missed the measured gap by 0.3 eV on average, and was up to about 1 eV too narrow in ionic ones.", "The remaining notes are on the crystal's structure and ground state.", "The gap in r²SCAN is typically 20 to 30% too narrow, by our tests."], "values": {"refractive_index_at_long_wavelengths": 1.75, "electronic_permittivity": 3.06, "refractive_index_at_589_nm": 1.79, "refractive_index_at_589_nm_by_polarisation": {"at 34° from a": 1.74, "along b": 1.78, "at 42° from c": 1.86}, "birefringence_at_long_wavelengths": 0.096, "birefringence_at_589_nm": 0.122, "abbe_number": 22, "onset_of_direct_absorption_at_1_per_μm_eV": 3.82, "onset_above_band_gap_eV": 0.05, "onset_of_direct_absorption_at_10_per_μm_eV": 4.1, "direct_absorption_at_589_nm_per_μm": 0, "efficiency_of_an_ideal_solar_cell_0.5_μm_thick_by_direct_absorption_percent": 0.2}, "structure": {"cell": {"a": 10.761, "b": 6.5, "c": 7.704, "beta": 98.03}, "sites": [["Cs", "2a", 0, 0, 0], ["Cs", "2a", 0.3171, 0, 0.337], ["Cs", "2a", 0.6535, 0, 0.6591], ["K", "2a", 0.3338, 0, 0.837], ["As", "2a", 0.6921, 0, 0.1379], ["As", "2a", 0.9516, 0, 0.5079], ["O", "2a", 0.8, 0, 0.3491], ["O", "4b", 0.2434, 0.29, 0.0292], ["O", "4b", 0.4222, 0.2909, 0.6346]], "relaxed_in": "r²SCAN", "starting_structure": "a calculated one from the Open Quantum Materials Database"}, "ground_state": {"method": "r²SCAN", "program": "dft", "energy_above_hull_meV_per_atom": 57, "magnetic_order": "none"}, "notes_on_the_results": {"notes": ["Every transition is moved up by 0.74 eV, which makes the least direct gap 3.78 eV, as in HSE06. That is also its band gap.", "The transition across r²SCAN's least direct gap, at Γ, is weak: its Kane energy 2|p|²/m is 0.51 eV, as a mean over polarisations. No transition at that point up to 3.0 eV higher has a mean Kane energy of 1 eV.", "Some polarisation reaches 1 per μm at 3.78 eV, and at 4.21 eV all of them do, a spread of 0.42 eV. The first polarisation lies at 36° from c and the last along b, 90° apart.", "Up to 11 eV, the mean ε₂, smoothed by 0.1 eV, has peaks of 1.8 at 4.4 eV, 1.6 at 5.7 eV and 2.8 at 9.5 eV."]}, "run_times": {"this_property": ["HSE06 single point with band energies (11 atoms, 18 k-points, bands at 4 k-points): 8 s on 16 vCPUs (AMD EPYC).", "r²SCAN single point with independent-particle optics (11 atoms, 72 k-points, 36-point k-mesh for the optics, 98 bands, k·p interpolation between the k-points): 32 s on 4 vCPUs (AMD EPYC).", "r²SCAN single point with independent-particle optics (11 atoms, 72 k-points, 1 k-point for the optics, 23 empty bands): 17 s on 4 vCPUs (AMD EPYC).", "Together these used 5.4 vCPU-minutes."]}}